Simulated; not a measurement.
{"formula": "GeOsS", "space_group": "Pmn2_1", "property": "Mössbauer parameters", "of": {"nucleus": "189Os"}, "method": {"name": "r²SCAN", "program": "dft", "known_error": "These runs use's own PAW data, which differ from the ground state's."}, "notes": ["The parameters are for atoms at rest. Velocities are for the γ ray of 36.2 keV. The coupling is eQVzz, for the ground level's tabulated quadrupole moment Q of +860 mb (Stone, IAEA, INDC(NDS)-0833, 2021). A site's number counts its element's sites in the structure's order.", "The isomer shift is against a source of ¹⁸⁹Ir, from the density at the nucleus by a straight line that is fitted to the measured shifts of 5 sites. So few sites, none of them in an alloy, make the known error itself unsure, and three of them are complex ions, which we calculated in salts of our own choice. We haven't compared this nucleus's calculated couplings with measured ones.", "Spin–orbit coupling is left out, which can move the gradients at and beside Os. In our tests it moved some heavy elements' by next to nothing, and Bi's in Bi₂Se₃ by over half.", "Where the asymmetry is near 1, the signs and Vzz's axis say little.", "The remaining notes are on the crystal's structure and ground state.", "With spin–orbit coupling a gap in r²SCAN is usually too narrow, so it needn't be nearer the real one than the gap without."], "structure": {"cell": {"a": 8.973, "b": 6.089, "c": 5.29}, "sites": [["Ge", "2a", 0, 0.1095, 0], ["Ge", "4b", 0.1591, 0.606, 0.1649], ["Os", "2a", 0, 0.7555, 0.8091], ["Os", "4b", 0.1681, 0.2421, 0.3442], ["S", "2a", 0, 0.37, 0.6542], ["S", "4b", 0.173, 0.873, 0.5101]], "relaxed_in": "r²SCAN", "starting_structure": "a guess, made by putting other elements into another crystal's structure, and relaxing or resizing it with learned potentials"}, "values": {"sites": {"Os1": {"isomer_shift_mm_per_s": 0.75, "quadrupole_coupling_mm_per_s": 20.9, "Vzz_1e21_V_per_m2": 29.3, "asymmetry": 0.59, "Vzz_axis": "along a"}, "Os2": {"isomer_shift_mm_per_s": 0.75, "quadrupole_coupling_mm_per_s": 21.6, "Vzz_1e21_V_per_m2": 30.3, "asymmetry": 0.95, "Vzz_axis": "at 43° to its shortest bond (to S)"}}, "mean_isomer_shift_mm_per_s": 0.75}, "ground_state": {"method": "r²SCAN", "program": "dft", "energy_above_hull_meV_per_atom": 0, "magnetic_order": "none"}, "notes_on_the_results": {"notes": ["By Löwdin's projections in the DFT code, Os1's d orbitals hold 7.12 electrons, and dxy + dx²−y² − (dxz + dyz)/2 − dz² is +0.28, with z along the axis of Vzz; Os2's d orbitals hold 7.16 electrons, and dxy + dx²−y² − (dxz + dyz)/2 − dz² is +0.28, with z along the axis of Vzz. These counts move charge from anions to cations, so they compare only between sites with like neighbours, and to about 0.03 electron. A positive imbalance makes Vzz more positive, but uneven p orbitals, which aren't counted, often outweigh it.", "The remaining notes are on the crystal's structure and ground state.", "At its size, the gap in r²SCAN is typically 20 to 40% too narrow, by our tests, and can be under half the real one."]}, "run_times": {"this_property": ["r²SCAN single point with electric field gradients (18 atoms, 144 k-points): 29 s on 4 vCPUs (Intel Xeon).", "r²SCAN single point (18 atoms, 144 k-points): 90 s on 4 vCPUs (Intel Xeon).", "Together these used 7.9 vCPU-minutes."]}}